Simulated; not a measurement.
{"formula": "Ga2NpCl6", "space_group": "P4_2/mnm", "property": "Bader charges", "method": {"name": "r²SCAN+U (U = 1 eV on Np), with Bader's analysis of the density", "program": "our DFT code", "known_error": "In our tests on over 100 crystals, our DFT code's and VASP's mean charges of an element differed by 0.01 e in the median, and by about 0.3 e at most, in perchlorates, where our DFT code's match a calculation with all the electrons."}, "notes": ["A Bader charge is not an oxidation state: in a salt it's usually smaller, and in an alloy it also counts how the atoms share the space.", "Our own script averages the atoms' charges, and gives any maximum of the density on a bond between two like atoms of a non-metal or metalloid to those atoms.", "The values leave out spin–orbit coupling.", "The remaining notes are on the crystal's structure and ground state.", "The ground state's moments on neptunium are the spins alone, without the orbital moments that spin–orbit coupling brings. The real moments on neptunium, and their order, may be quite different, or they may vanish.", "r²SCAN+U can choose the wrong magnetic order, or give one to a crystal that really has none."], "caution": "The crystal's structure or ground state is in some doubt; see the notes after the results.", "structure": {"cell": {"a": 6.79, "c": 12.692}, "sites": [["Ga", "4e", 0, 0, 0.3315], ["Np", "2a", 0, 0, 0], ["Cl", "4f", 0.2708, 0.2708, 0], ["Cl", "8j", 0.3148, 0.3148, 0.3467]], "relaxed_in": "r²SCAN+U (U = 1 eV on Np)", "starting_structure": "a calculated one from the Alexandria database"}, "values": {"mean_charges_e": {"Ga": 0.8, "Np": 2.35, "Cl": -0.66}, "mean_basin_volumes_Å3": {"Ga": 24.3, "Np": 18.6, "Cl": 34.8}}, "ground_state": {"method": "r²SCAN+U", "program": "our DFT code", "energy_above_hull_meV_per_atom": 210, "magnetic_order": "antiferromagnetic", "kind_of_order_is_decided_in_this_method": false}, "notes_on_the_results": {"notes": ["The basins leave out 6% of the cell, where the density is under 0.001 electrons per bohr³.", "The remaining notes are on the crystal's structure and ground state.", "The magnetic order is undecided, since the lowest states are too close to rank with confidence.", "The gap depends on the order: in r²SCAN+U and on the same k-points, another state, with a net moment of 3.0 μB per formula unit, has a gap that is 0.15 eV narrower."]}, "run_times": {"this_property": ["Our DFT code, r²SCAN+U single point with Bader charges (36 atoms, 32 k-points, spin-polarised): 80 s on 16 vCPUs (Intel Xeon)."]}}